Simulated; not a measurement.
{"material": "Zr(0001) on BaF₂(111) (fluorite structure)", "family": "metal films on oxides and halides", "design": {"metal": "Zr(0001)", "substrate": "BaF2(111)"}, "interface": "Zr(0001) on BaF₂(111) (fluorite structure)", "metal_structure": "hcp", "model": "A clean film on a clean face, at 0 K. It is strained to a common cell with at least six of its atoms to a layer, and never to a smaller one or a multiple of that, even where the two lattices match, so it usually meets the face at many different sites. The work of adhesion is the work to part them, or twice the metal's surface energy if that is less. The contact angle follows from it by the Young–Dupré equation.", "method": "r²SCAN+rVV10 with PAW at 450 eV, in the DFT code. The learned potential PET-MAD searched for the face's reconstruction and the film's placing, and DFT relaxed the lowest that it found, with the ceramic's lower half held and the film's outer layers rigid. There is no dipole correction. Each material's crystal and surface energy, and an insulator's band edges, were calculated once beforehand, and aren't among this design's timed runs.", "check_against_measurements": {"summary": "The work of adhesion was compared with published wetting, mostly read at second hand (Harding 1970, Ogino 1973, Li 1992, Gladkikh 2015, and others). Nearly all is of liquid drops, whose works were divided by 0.78, the median ratio of the liquids' measured tensions to the calculated surface energies. On 46 pairs, changes were 0.73 J/m² off, against 0.84 for predicting none, but changes of substrate alone were no better than predicting none, and Fe, Co and Ni on silica came out about 1 J/m² too low. So the least change is supported only for a change of metal. A single contact angle, fitted to all pairs, does better, at 0.60. Pairs that reacted in the laboratory were left out, though some are allowed here, such as Ti on MgO. The angle was not scored, and the height and the barrier are unchecked. Three pairs that were found later, on Y₂O₃ and BaTiO₃, were missed by 0.4 to 0.6 J/m², and leave those figures nearly as they are. Only 16 of the listed crystals were compared, so the rest are unchecked, as are films of Sb, Bi and compounds.", "properties": {"work of adhesion": {"bar": "missed, with an error in a change of 0.73 J/m² where at most 0.45 was allowed, and 73% of signs right where 80% were needed", "least_change_taken_as_resolved": "0.8 J/m²"}}, "failed": {"a work of adhesion's change between two substrates": "an error in a change of 0.68 J/m², against a bar of 0.45 and 0.60 for predicting no change"}}, "work_of_adhesion_J_per_m2": 0.81, "work_to_part_J_per_m2": 0.81, "work_to_part_before_sides_relax_J_per_m2": 1.54, "work_to_part_by_PET_MAD_J_per_m2": 0.73, "given_back_as_sides_relax_J_per_m2": {"film": 0.24, "ceramic": 0.49}, "contact_angle_degrees": 126, "metal_surface_energy_J_per_m2": 1.95, "ceramic_surface_energy_mean_of_both_faces_J_per_m2": 0.43, "first_layer_above_highest_ceramic_atom_angstrom": 2.05, "first_layer_to_nearest_ceramic_atom": {"Zr–F": {"least_angstrom": 2.09, "mean_angstrom": 2.9, "film_atoms": 7, "film_atoms_near_the_least": 4, "near_means_within_angstrom": 0.35}, "Zr–Ba": {"least_angstrom": 3.65, "mean_angstrom": 3.83, "film_atoms": 7, "film_atoms_near_the_least": 5, "near_means_within_angstrom": 0.35}}, "in_the_top_angstrom_of_a_cell_of_the_bare_face": "1 F and 1 Ba", "area_angstrom2": 65.8, "film_principal_strains": [0.0185, 0.0185], "angle_as_laid_between_film_shortest_in_plane_bond_and_face_shortest_repeat_degrees": 19.1, "k_mesh": [4, 4, 1], "electron_barrier_with_HSE06_edges_eV": 1.95, "ceramic_HSE06_gap_on_its_mesh_eV": 8.87, "barrier_range_over_the_middle_atoms_eV": 0.53, "barrier_definition": "The bulk's HSE06 conduction edge, lined up on the electrostatic potential at the slab's middle atoms, less the slab's r²SCAN+rVV10 Fermi level. The range is the span of those atoms' line-ups. That span is between single sites of a thin, relaxed slab, and isn't the mean's error. In 173 test designs the innermost atoms alone moved the mean by at most about 0.25 eV.", "bulk_HSE06_and_r2SCAN_edges_seconds_on_16_CPUs": 5, "structure_relaxed_by_PET_MAD": {"cell_angstrom": [[4.357, 7.546, 0.0], [-8.714, 0.0, 0.0], [0.0, 0.0, 30.265]], "elements": ["F", "F", "F", "F", "Ba", "Ba", "Ba", "Ba", "F", "F", "F", "F", "F", "F", "F", "F", "Ba", "Ba", "Ba", "Ba", "F", "F", "F", "F", "F", "F", "F", "F", "Ba", "Ba", "Ba", "Ba", "F", "F", "F", "F", "Zr", "Zr", "Zr", "Zr", "Zr", "Zr", "Zr", "Zr", "Zr", "Zr", "Zr", "Zr", "Zr", "Zr", "Zr", "Zr", "Zr", "Zr", "Zr", "Zr", "Zr", "Zr", "Zr", "Zr", "Zr", "Zr", "Zr", "Zr"], "positions_angstrom": [[0.006, 2.515, 5.5], [2.184, 6.288, 5.5], [-4.351, 2.515, 5.5], [-2.173, 6.288, 5.5], [-2.176, 1.257, 6.322], [0.002, 5.03, 6.322], [-6.533, 1.257, 6.322], [-4.355, 5.03, 6.322], [-4.351, 0.0, 7.232], [-2.172, 3.774, 7.232], [-8.708, 0.0, 7.232], [-6.529, 3.774, 7.232], [-2.177, 1.259, 8.972], [0.002, 5.032, 8.972], [-6.534, 1.259, 8.972], [-4.355, 5.032, 8.972], [-4.357, 0.0, 9.886], [-2.178, 3.773, 9.886], [0.0, 0.0, 9.886], [2.178, 3.773, 9.886], [0.014, 2.523, 10.861], [2.177, 6.278, 10.899], [-4.404, 2.482, 10.996], [-2.144, 6.328, 10.894], [0.069, 7.562, 12.801], [-2.264, 3.806, 12.496], [-4.33, 7.543, 12.666], [-6.528, 3.761, 12.774], [-0.096, 2.528, 13.441], [2.272, 6.26, 13.509], [-4.309, 2.536, 13.715], [-2.122, 6.298, 13.503], [-2.005, 1.024, 14.724], [-1.796, 3.823, 14.976], [-6.811, 1.314, 14.568], [-4.176, 5.343, 14.753], [1.755, 4.68, 17.215], [-1.222, 3.835, 16.988], [-3.89, 5.901, 16.894], [-1.896, 0.495, 16.875], [-0.522, 6.878, 17.257], [-7.221, 1.448, 16.722], [-4.399, 2.529, 17.484], [-6.343, 2.93, 19.654], [-0.63, 1.875, 19.48], [-3.099, 4.153, 19.582], [3.096, 6.19, 19.541], [-0.028, 5.1, 19.688], [-2.539, 7.318, 19.532], [-3.664, 0.739, 19.681], [1.855, 4.763, 22.196], [-1.257, 3.685, 22.196], [-3.747, 5.841, 22.196], [-1.879, 0.451, 22.196], [-0.635, 6.919, 22.196], [-7.481, 1.529, 22.196], [-4.369, 2.607, 22.196], [-6.236, 2.966, 24.765], [-0.635, 1.888, 24.765], [-3.124, 4.044, 24.765], [3.1, 6.2, 24.765], [-0.012, 5.122, 24.765], [-2.502, 7.278, 24.765], [-3.747, 0.81, 24.765]]}, "structure_relaxed_by_DFT": {"cell_angstrom": [[4.357, 7.546, 0.0], [-8.714, 0.0, 0.0], [0.0, 0.0, 30.265]], "elements": ["F", "F", "F", "F", "Ba", "Ba", "Ba", "Ba", "F", "F", "F", "F", "F", "F", "F", "F", "Ba", "Ba", "Ba", "Ba", "F", "F", "F", "F", "F", "F", "F", "F", "Ba", "Ba", "Ba", "Ba", "F", "F", "F", "F", "Zr", "Zr", "Zr", "Zr", "Zr", "Zr", "Zr", "Zr", "Zr", "Zr", "Zr", "Zr", "Zr", "Zr", "Zr", "Zr", "Zr", "Zr", "Zr", "Zr", "Zr", "Zr", "Zr", "Zr", "Zr", "Zr", "Zr", "Zr"], "positions_angstrom": [[0.006, 2.515, 5.5], [2.184, 6.288, 5.5], [-4.351, 2.515, 5.5], [-2.173, 6.288, 5.5], [-2.176, 1.257, 6.322], [0.002, 5.03, 6.322], [-6.533, 1.257, 6.322], [-4.355, 5.03, 6.322], [-4.351, 0.0, 7.232], [-2.172, 3.774, 7.232], [-8.708, 0.0, 7.232], [-6.529, 3.774, 7.232], [-2.177, 1.259, 8.972], [0.002, 5.032, 8.972], [-6.534, 1.259, 8.972], [-4.355, 5.032, 8.972], [-4.357, 0.0, 9.886], [-2.178, 3.773, 9.886], [0.0, 0.0, 9.886], [2.178, 3.773, 9.886], [0.002, 2.517, 10.77], [2.178, 6.279, 10.806], [-4.396, 2.492, 10.884], [-2.149, 6.316, 10.817], [0.084, 7.551, 12.667], [-2.264, 3.798, 12.428], [-4.326, 7.524, 12.562], [-6.551, 3.763, 12.641], [-0.109, 2.507, 13.385], [2.276, 6.243, 13.461], [-4.312, 2.554, 13.706], [-2.089, 6.31, 13.478], [-2.089, 1.098, 14.543], [-1.756, 3.937, 14.89], [-6.793, 1.286, 14.451], [-4.188, 5.247, 14.555], [1.791, 4.794, 17.161], [-1.134, 3.786, 16.883], [-4.029, 5.8, 16.695], [-1.837, 0.592, 16.69], [-0.591, 6.955, 17.229], [-7.326, 1.437, 16.579], [-4.441, 2.494, 17.356], [-6.395, 2.854, 19.471], [-0.66, 1.859, 19.349], [-3.125, 4.16, 19.374], [3.125, 6.21, 19.419], [-0.073, 5.083, 19.564], [-2.628, 7.307, 19.369], [-3.592, 0.705, 19.527], [1.828, 4.742, 22.043], [-1.284, 3.664, 22.043], [-3.774, 5.82, 22.043], [-1.906, 0.43, 22.043], [-0.662, 6.898, 22.043], [-7.508, 1.508, 22.043], [-4.396, 2.586, 22.043], [-6.263, 2.945, 24.612], [-0.662, 1.867, 24.612], [-3.151, 4.023, 24.612], [3.073, 6.179, 24.612], [-0.039, 5.101, 24.612], [-2.529, 7.257, 24.612], [-3.774, 0.789, 24.612]]}, "notes_on_the_results": {"warnings": ["The ceramic's top, from which the height is taken, is at its highest F, and 0.65 Å above the bare face's. Of the atoms in its outer 1 Å, 4 of 4 F have risen by 0.22 to 0.65 Å and 1 of 4 Ba has risen by 0.28 Å. The rest have kept their heights within 0.1 Å."]}, "run_times": ["search of a film's placings with PET-MAD (64 atoms): 51 s on 16 vCPUs (AMD EPYC).", "r²SCAN+rVV10 relaxation of a slab, 5 runs (28 to 64 atoms): 38 to 893 s each on 16 vCPUs (AMD EPYC, Intel Xeon).", "r²SCAN+rVV10 levels of a slab (64 atoms): 44 s on 16 vCPUs (AMD EPYC)."]}